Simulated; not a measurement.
{"formula": "K2Cu3Ge5O14", "space_group": "P-1", "property": "altermagnetism and spin splitting", "method": {"name": "r²SCAN+U (U = 3 eV on Cu)", "program": "dft", "known_error": "Its classing of a given order agreed with a second analysis for all 137 antiferromagnets in our tests, so it is as sure as the calculated order and structure."}, "notes": ["The remaining notes are on the crystal's structure and ground state.", "In our tests on ten oxides and oxychlorides of divalent Cu, the gap in r²SCAN with a U missed measured ones by 0.4 eV on average, and was from 1.0 too narrow to 0.4 too wide.", "r²SCAN+U can choose the wrong magnetic order, or give one to a crystal that really has none."], "values": {"is_altermagnet": false, "largest_spin_moment_within_a_sphere_μB": 0.71}, "structure": {"cell": {"a": 6.212, "b": 7.169, "c": 7.846, "alpha": 81.6, "beta": 71.51, "gamma": 80.2}, "sites": [["K", "2i", 0.2727, 0.514, 0.8413], ["Cu", "1a", 0, 0, 0], ["Cu", "2i", 0.3438, 0.0277, 0.6723], ["Ge", "1d", 0.5, 0, 0], ["Ge", "2i", 0.1734, 0.7301, 0.3036], ["Ge", "2i", 0.2101, 0.2622, 0.3145], ["O", "2i", 0.0556, 0.1843, 0.7809], ["O", "2i", 0.08, 0.7223, 0.544], ["O", "2i", 0.2292, 0.1729, 0.1152], ["O", "2i", 0.2665, 0.498, 0.2348], ["O", "2i", 0.3165, 0.8929, 0.9072], ["O", "2i", 0.3985, 0.1621, 0.4356], ["O", "2i", 0.4287, 0.828, 0.2187]], "relaxed_in": "r²SCAN+U (U = 3 eV on Cu)", "starting_structure": "a calculated one from the Materials Project"}, "ground_state": {"method": "r²SCAN+U", "program": "dft", "energy_above_hull_meV_per_atom": 16, "magnetic_order": "antiferromagnetic"}, "notes_on_the_results": {"notes": ["In the calculated order, spins are parallel out to 2.78 Å, and opposed in all of the Cu2–Cu2 pairs at 2.82 Å. An element's sites are numbered as they come in the structure. The real crystal's pattern can be another.", "It isn't an altermagnet, since a translation takes one spin's atoms to the other's, which makes the two spins' bands the same at every k-point. None of the orders that were searched is one."]}}